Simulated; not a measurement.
{"formula": "GdPoI", "space_group": "Pmmn", "property": "relaxed structure and formation energy", "method": {"name": "r²SCAN+rVV10", "program": "our DFT code", "known_error": "On layered crystals in our tests, it missed measured formation enthalpies by 0.08 eV per atom and volumes by 1.9% on average."}, "notes": ["DFT took every step of the relaxation. No distortion of lower symmetry was looked for, except any that an order of spins or orbitals brings, so the crystal may be unstable against one.", "The values with spin–orbit coupling rest on a further run, with no atom moved and the spins started along c. All the others leave it out. In our tests on six compounds, our DFT code and VASP differed by 0.01 eV per atom on average in the coupling's effect on the formation energy.", "The hull is built from a list of measured and predicted phases of these elements, in the same method. Most of those were relaxed by a learned potential and then loosely by DFT, which in a few left the potential's cell as it was.", "Without spin–orbit coupling, which lowers free atoms of Tl, Pb, Bi and Po, the cohesive energy is too high.", "The density takes Po's mass number as 209.", "Our list of phases has no other structure of this formula, so none was compared.", "Nearly all the compounds of Po from which the hull is built are copies of like elements' compounds, so a missing competing phase is likelier than usual.", "Polonium has no stable isotope, so this crystal is radioactive.", "Its gap is called direct or indirect in the zone of the magnetic cell, which is twice as large as the crystal's primitive cell and folds its bands.", "Without spin–orbit coupling, the gap in r²SCAN+rVV10 of a compound of Pb, Bi or Po can be far wider than the real one, as it is in PbTe and Bi₂Te₃.", "With spin–orbit coupling a gap in r²SCAN+rVV10 is usually too narrow, so it needn't be nearer the real one than the gap without.", "r²SCAN+rVV10 can choose the wrong magnetic order, or give one to a crystal that really has none."], "caution": "Some of these results are doubtful; see the notes after them.", "values": {"formation_energy_eV_per_atom": -1.431, "energy_above_hull_meV_per_atom": 9, "cohesive_energy_eV_per_atom": 4.16, "band_gap_eV": 1.36, "gap_is_direct": false, "least_direct_gap_eV": 1.46, "density_g_per_cm3": 6.81, "volume_Å3_per_atom": 40.1, "magnetic_order": "antiferromagnetic", "kind_of_order_is_decided_in_this_method": true, "net_moment_μB_per_formula_unit": 0.0, "formation_energy_with_spin_orbit_eV_per_atom": -1.362, "band_gap_with_spin_orbit_eV": 0.88, "dimensions_of_bonding": 2, "is_polar": false, "nearest_neighbours_Å": {"Gd–I": 3.06, "Gd–Po": 3.15}, "neighbours": {"Gd": "2 I at 3.06 Å and 4 Po (2 at 3.15 and 2 at 3.19 Å)", "Po": "4 Gd (2 at 3.15 and 2 at 3.19 Å)", "I": "2 Gd at 3.06 Å (92° apart)"}, "lowest_mixture_of_other_formulas": [{"formula": "Gd2Po3", "space_group": "Fddd", "share_of_atoms": 0.556, "formation_energy_eV_per_atom": -1.317, "structure_is_by_analogy": true}, {"formula": "GdI3", "space_group": "R-3", "share_of_atoms": 0.444, "formation_energy_eV_per_atom": -1.594, "structure_is_by_analogy": true}], "energy_above_that_mixture_meV_per_atom": 9}, "structure": {"origin_choice": 2, "cell": {"a": 4.4, "b": 6.295, "c": 8.687}, "sites": [["Gd", "2a", 0.25, 0.25, 0.1358], ["Po", "2b", 0.25, 0.75, 0.1296], ["I", "2b", 0.25, 0.75, 0.6187]], "relaxed_in": "r²SCAN+rVV10", "before_relaxation": {"source": "a guess, made by putting other elements into another crystal's structure, with its cell estimated from like compounds, by learned potentials and a fit to DFT's volumes", "space_group": "Pmmn", "origin_choice": 2, "cell": {"a": 4.454, "b": 6.368, "c": 10.137}, "sites": [["Gd", "2a", 0.25, 0.25, 0.1213], ["Po", "2b", 0.25, 0.75, 0.0946], ["I", "2b", 0.25, 0.75, 0.6685]]}}, "notes_on_the_results": {"notes": ["The crystal's relaxation moved far from the starting structure.", "The strongest bonds, judged by their lengths, form layers, and the shortest contact between those is Po–I at 4.25 Å.", "The formation energy is relative to ferromagnetic hcp Gd, simple cubic Po and solid I₂."]}, "run_times": {"relaxation_and_ground_state": ["Our DFT code, r²SCAN+rVV10 single point, 12 runs (spin-polarised): from 25 s (6 atoms, 36 k-points) to 2.3 min (12 atoms, 18 k-points, light settings) on 4 vCPUs, summing to 17 min.", "Our DFT code, r²SCAN+rVV10 single point, 3 runs (12 atoms, 60 k-points, spin-polarised, light settings): 18 to 31 s each on 16 vCPUs, summing to 70 s.", "Our DFT code, r²SCAN+rVV10 relaxation (6 atoms, 36 k-points, spin-polarised, 22 steps): 9.0 min on 4 vCPUs (Intel Xeon).", "Our DFT code, r²SCAN+rVV10 relaxation, 3 runs (spin-polarised): from 43 s (6 atoms, 54 k-points, 4 steps) to 2.1 min (6 atoms, 144 k-points, 7 steps) on 16 vCPUs, summing to 4.7 min.", "Our DFT code, r²SCAN+rVV10 single point with band energies, 3 runs (12 atoms, spin-polarised): from 39 s (72 k-points, bands at 15 k-points) to 57 s (16 k-points, bands at 12 k-points) on 16 vCPUs, summing to 2.5 min.", "Our DFT code, r²SCAN+rVV10+SOC single point with band energies, 2 runs (12 atoms, 16 k-points): 2.6 min (bands at 12 k-points) and 14 min (with a search for the band edges over many further k-points) on 16 vCPUs (AMD EPYC).", "Together these used 8.5 vCPU-hours."]}}